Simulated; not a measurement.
{"formula": "HfFe4B", "space_group": "P6/mmm", "property": "magnetocrystalline anisotropy and orbital moments", "method": {"name": "r²SCAN with spin–orbit coupling, in the projected form, by second variation, summed by tetrahedra, without the spins' canting", "program": "dft", "known_error": "On 20 ferromagnetic metals in our tests, given their measured structures and orders, it had the measured easy direction for 16 and the anisotropy constant within a factor of two for 10, but another order can reverse its sign. r²SCAN has no unique form for spins that can tilt. On 60 random magnets with small cells, in the DFT code but with smearing, older PAW data and coarser k-meshes, the spin–orbit part in its multicollinear form, which we trust less, differed from the projected form's by a median of 21%, and had the other sign for 6."}, "notes": ["With so heavy an element, second variation can be a third off a self-consistent result.", "The anisotropy is for 0 K, and includes the dipolar energy. We haven't tested the orbital moments against measurements.", "An element's sites are numbered as they come in the structure.", "The remaining notes are on the crystal's structure and ground state.", "r²SCAN puts the magnetic metals Cr, Fe and Co too low in energy beside many of their compounds, so one that has been made can seem unstable, most of all where that element is among its competing phases.", "r²SCAN can give a metal moments that are too large, or that the real one lacks, and can choose the wrong order."], "caution": "The crystal's structure or ground state is in some doubt; see the notes after the results.", "structure": {"cell": {"a": 4.892, "c": 7.007}, "sites": [["Hf", "1a", 0, 0, 0], ["Hf", "1b", 0, 0, 0.5], ["Fe", "2c", "1/3", "2/3", 0], ["Fe", "6i", 0.5, 0, 0.2839], ["B", "2d", "1/3", "2/3", 0.5]], "relaxed_in": "r²SCAN", "starting_structure": "a calculated one from the Alexandria database"}, "values": {"anisotropy_constant_MJ_per_m3": -0.8, "anisotropy_energy_meV_per_magnetic_atom": -0.091, "easy_plane_at_right_angles_to": "c", "direction_is_clear_of_the_k_point_error": true, "field_that_turns_it_out_of_the_plane_T": 1.6, "spin_magnetisation_T": 1.29, "orbital_moments_μB": {"spins along c": {"Hf1": -0.033, "Hf2": -0.034, "Fe1": 0.052, "Fe2": 0.056, "B": 0.0}, "spins along a": {"Hf1": -0.04, "Hf2": -0.057, "Fe1": 0.048, "Fe2": 0.053, "B": -0.002}}}, "ground_state": {"method": "r²SCAN", "program": "dft", "energy_above_hull_meV_per_atom": 155, "magnetic_order": "ferromagnetic", "kind_of_order_is_decided_in_this_method": false}, "notes_on_the_results": {"notes": ["Spin–orbit coupling is added to the collinear state by second variation. In r²SCAN the spin moments within atomic spheres are Hf1 −0.39, Hf2 −0.43, Fe1 2.68, Fe2 2.14, B −0.14 μB. The magnetic atoms are taken to be those of Fe1 and Fe2.", "The spins lie in the plane at right angles to c. Along c they cost 0.091 meV per magnetic atom more, so K = −0.80 MJ/m³, to within about 0.07 from the k-points and how they are summed.", "In meV per magnetic atom, the energy along a less that along c is made of −0.086 from spin–orbit coupling in second variation with smearing, −0.017 from removing the smearing and +0.012 from the dipolar fields between the atoms (without a sample's shape). Half the change in each element's spin–orbit energy is Hf −0.045, Fe −0.036, B +0.000. That splits what two elements cause together equally between them, and would add up to the first part if second order were exact.", "Orbital moments are means over a site's atoms, projected on orthogonalised (Löwdin) atomic orbitals, in second variation, and positive where parallel to the atom's spin.", "As a magnet it has no easy axis, and so no magnetic hardness.", "The dipolar part is summed over the spin density of the run without spin–orbit coupling. It leaves out each atom's field on itself, taking an atom to be all the points that lie nearest to it. With touching spheres as the atoms, it would be +0.014 meV per magnetic atom, in place of +0.012.", "In its projected form, r²SCAN sees the spin density only along the direction that is being tested, so a tilt of the spins away from that direction has no exchange field. Symmetry lets the spins cant when they lie along some of these directions. The projected form leaves out the energy of that canting, which can exceed the whole anisotropy, and reverse its sign.", "The finest k-mesh has 10,368 points. The directions' energies are summed on it by tetrahedra, which have no smearing but converge more slowly with the k-mesh. The density, the spin and orbital moments and the elements' shares have a Gaussian smearing of 0.1 eV. The PAW data and the cutoff, of 561 eV, are the defaults of the DFT code.", "The remaining notes are on the crystal's structure and ground state.", "The magnetic order is undecided, since the lowest states are too close to rank with confidence."]}, "run_times": {"this_property": ["r²SCAN single point (12 atoms, 384 k-points, spin-polarised): 23 s on 4 vCPUs (Intel Xeon).", "NumPy and SciPy, dipolar sum over the spin density: 6 s on 4 vCPUs (Intel Xeon).", "r²SCAN single point with force-theorem magnetic anisotropy, continued from the converged state, 2 runs (12 atoms, 384 k-points, spin-polarised): 3.8 min (3,072-point k-mesh for the non-self-consistent bands) and 8.4 min (10,368-point k-mesh for the non-self-consistent bands) on 4 vCPUs (Intel Xeon).", "Together these used 51 vCPU-minutes."]}}